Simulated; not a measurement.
{"formula": "PdIn6Bi2", "space_group": "P-62m", "property": "plasma frequency and Fermi velocity", "method": {"name": "r²SCAN+rVV10", "program": "The DFT code and BoltzTraP2 26.3.1", "known_error": "In our tests on 28 metals, its plasma frequencies missed the measured ones by 13% in the median and were mostly too high, most of all in the magnets Fe and FeSn, at 1.7 and 2.6 times the measured."}, "notes": ["BoltzTraP2 interpolated the bands from 528 irreducible k-points. The sums over the Fermi surface are at 300 K, without spin–orbit coupling. The plasma frequency is Drude's, unscreened. All electrons are taken to have one mean free path λ, which isn't calculated. Correlations that make electrons heavier are left out."], "structure": {"cell": {"a": 7.977, "c": 4.259}, "sites": [["Pd", "1a", 0, 0, 0], ["In", "3f", 0.3622, 0, 0], ["In", "3g", 0.7651, 0, 0.5], ["Bi", "2d", "1/3", "2/3", 0.5]], "relaxed_in": "r²SCAN+rVV10", "starting_structure": "a calculated one from the Alexandria database"}, "values": {"plasma_frequency_eV": 5.15, "rms_fermi_velocity_1e5_m_per_s": 8.24, "resistivity_times_mean_free_path_1e-16_ohm_m2": 16.1, "lowest_plasma_frequency_eV": 4.75, "highest_plasma_frequency_eV": 5.33, "resistivity_times_mean_free_path_along_best_axis_1e-16_ohm_m2": 15.1, "resistivity_times_mean_free_path_along_worst_axis_1e-16_ohm_m2": 18.7}, "ground_state": {"method": "r²SCAN+rVV10", "program": "dft", "energy_above_hull_meV_per_atom": 72, "magnetic_order": "none"}, "notes_on_the_results": {"notes": ["The plasma frequency is 5.33 eV in the ab plane and 4.75 along c, with a root mean square of 5.15. On their own k-mesh, these sums have 0.39 states per eV and atom at the Fermi level.", "The resistivity times λ is 15.1 × 10⁻¹⁶ Ω m² in the ab plane and 18.7 along c, with a harmonic mean of 16.1."]}, "run_times": {"this_property": ["r²SCAN+rVV10 single point with band energies (9 atoms, 225 k-points, bands at 42 k-points): 23 s on 4 vCPUs (AMD EPYC).", "r²SCAN+rVV10 single point with band energies, 6 runs (9 atoms, 225 k-points): from 10 s (bands at 108 k-points) to 31 s (bands at 320 k-points) on 16 vCPUs (AMD EPYC), summing to 2.2 min.", "BoltzTraP2, band interpolation and Boltzmann transport, 4 runs (9 atoms, 8 bands): from 6 s (108 irreducible k-points) to 12 s (528 irreducible k-points) on 4 vCPUs (AMD EPYC), summing to 36 s.", "Together these used 39 vCPU-minutes."]}}